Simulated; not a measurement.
{"formula": "SrZnSbF", "space_group": "P4/nmm", "property": "spin–orbit splittings at the band edges", "method": {"name": "r²SCAN with spin–orbit coupling", "program": "dft", "known_error": "In our tests on 11 semiconductors with no atom heavier than tellurium, r²SCAN's split-off energies were typically 5% under the measured ones (in Carrier and Wei, arXiv:cond-mat/0403409), while its gaps are usually too narrow, and its spin splittings have had only one test against measurement (Sakano et al., arXiv:1205.3005)."}, "notes": ["The bands, and so the gap, were made self-consistent with spin–orbit coupling, with no atom moved.", "The remaining notes are on the crystal's structure and ground state.", "With spin–orbit coupling a gap in r²SCAN is usually too narrow, so it needn't be nearer the real one than the gap without."], "caution": "The crystal's structure or ground state is in some doubt; see the notes after the results.", "structure": {"origin_choice": 2, "cell": {"a": 4.295, "c": 9.472}, "sites": [["Sr", "2c", 0.25, 0.25, 0.3619], ["Zn", "2a", 0.75, 0.25, 0], ["Sb", "2c", 0.25, 0.25, 0.8228], ["F", "2b", 0.75, 0.25, 0.5]], "relaxed_in": "r²SCAN", "starting_structure": "a calculated one from the Materials Project"}, "values": {"r²SCAN_gap_without_the_coupling_eV": 0.17, "r²SCAN_gap_with_the_coupling_eV": 0.0}, "ground_state": {"method": "r²SCAN", "program": "dft", "energy_above_hull_meV_per_atom": 0, "magnetic_order": "none"}, "notes_on_the_results": {"notes": ["With the coupling any gap is under 0.05 eV in this functional, so there are no band edges to tell of.", "HSE06 with the coupling keeps a gap, of 0.33 eV.", "The remaining notes are on the crystal's structure and ground state.", "In r²SCAN, a gap as narrow as this crystal's is often half the real one, or less."]}, "run_times": {"this_property": ["r²SCAN+SOC single point with band energies (8 atoms, 100 k-points, with a search for the band edges): 62 s on 16 vCPUs (AMD EPYC)."]}}